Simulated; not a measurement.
{"formula": "Au4In2SnSb", "space_group": "Fmmm", "property": "Mössbauer parameters", "of": {"nucleus": "197Au"}, "method": {"name": "r²SCAN", "program": "dft", "known_error": "Those of linear gold(I) were 11 to 38% too small, and those of square-planar gold(III) up to 1.9 mm/s off, most of all where the measured one is near zero."}, "notes": ["Spin–orbit coupling is left out, which can move the gradients at and beside Au, In, Sn and Sb. In our tests it moved some heavy elements' by next to nothing, and Bi's in Bi₂Se₃ by over half.", "The line was fitted to shifts from −1.47 to +2.45 mm/s, so one outside that range may be further off."], "values": {"sites": {"Au1": {"isomer_shift_mm_per_s": null, "quadrupole_splitting_mm_per_s": -1.37, "Vzz_1e21_V_per_m2": -11.9, "asymmetry": 0.73, "Vzz_axis": "at 19° to its shortest bond (to Sb)"}, "Au2": {"isomer_shift_mm_per_s": null, "quadrupole_splitting_mm_per_s": -0.77, "Vzz_1e21_V_per_m2": -6.92, "asymmetry": 0.54, "Vzz_axis": "along c (along its bonds to Sb and Sn)"}}}, "structure": {"cell": {"a": 7.723, "b": 8.337, "c": 11.41}, "sites": [["Au", "8e", 0.25, 0.25, 0], ["Au", "8i", 0, 0, 0.2473], ["In", "8f", 0.25, 0.25, 0.25], ["Sn", "4a", 0, 0, 0], ["Sb", "4b", 0, 0, 0.5]], "relaxed_in": "r²SCAN", "starting_structure": "a calculated one from the Alexandria database"}, "ground_state": {"method": "r²SCAN", "program": "dft", "energy_above_hull_meV_per_atom": 50, "magnetic_order": "none"}, "notes_on_the_results": {"notes": ["The parameters are for atoms at rest. Velocities are for the γ ray of 77.3 keV. The splitting has the sign of eQVzz, for the ground level's tabulated quadrupole moment Q of +547 mb (Stone, IAEA, INDC(NDS)-0833, 2021). A site's number counts its element's sites in the structure's order.", "At Au1 the isomer shift comes out as +5.04 mm/s.", "At Au2 the isomer shift comes out as +5.02 mm/s.", "By Löwdin's projections in the DFT code, Au1's d orbitals hold 9.64 electrons, and dxy + dx²−y² − (dxz + dyz)/2 − dz² is +0.03, with z along the axis of Vzz; Au2's d orbitals hold 9.64 electrons, and dxy + dx²−y² − (dxz + dyz)/2 − dz² is +0.02, with z along the axis of Vzz. These counts move charge from anions to cations, so they compare only between sites with like neighbours, and to about 0.03 electron. A positive imbalance makes Vzz more positive, but uneven p orbitals, which aren't counted, often outweigh it.", "The isomer shift is against a source in Pt, from the density at the nucleus by a straight line that is fitted to the measured shifts of 12 sites. It misses those by nearly a fifth of their range, so the shift isn't given as a value."]}, "run_times": {"this_property": ["r²SCAN single point with electric field gradients (8 atoms, 2,304 k-points): 3.1 min on 4 vCPUs (Intel Xeon).", "r²SCAN single point with electric field gradients on a coarser k-mesh as a check (8 atoms, 1,152 k-points): 74 s on 4 vCPUs (Intel Xeon).", "r²SCAN single point (8 atoms, 576 k-points): 44 s on 4 vCPUs (AMD EPYC).", "Together these used 20 vCPU-minutes."]}}